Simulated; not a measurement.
{"molecule": "Si(CH2SiMe3)(OMe)3", "what": "How trimethoxy(trimethylsilylmethyl)silane ionises, takes up an electron and breaks into ions, in the gas", "formula": "C7H20O3Si2", "ligands": {"CH2SiMe3": "trimethylsilylmethyl", "OMe": "methoxo"}, "about": "Each species is calculated as one molecule in vacuum, in its lowest form found. Molecules are chosen to fill series, and some have never been made.", "series": ["The ions of Si(OMe)3X, in the gas", "The ions of Si(CH2SiMe3)X3, in the gas", "Ions by the loss of X from Si(OMe)3X, in the gas", "Ions by the loss of CH2SiMe3 from Si(CH2SiMe3)X3, in the gas", "Ions by the loss of OMe from Si(OMe)3X, in the gas", "Ions by the loss of X from Si(CH2SiMe3)X3, in the gas"], "method": {"program": "PySCF 2.15.1, with density fitting. Our own code converges most of its orbitals, by direct minimisation, moves the atoms, and does some of its sums in a faster order.", "structures": "Relaxed in ωB97X-D3(BJ) and def2-TZVP (def2-SVP on C and H past 12 atoms), with core potentials beyond Kr, and with diffuse s and p functions for an anion. Differences of its forces gave the harmonic vibrations. Hirshfeld's charges and spins rest on spherical, spin-restricted Hartree–Fock atoms in their ground configurations, with fractional fillings.", "search": "A neutral's shapes, conformers and spins were searched with the learned potential OrbMol-v2, and then with DFT. Each ion was relaxed in its likely spins, first in def2-SVP, from the neutral's structure, from forms that the potential proposed and, with up to 8 atoms, from stretched and bent ones. It's the lowest form that any start reached, even if its bonds changed. Other isomers weren't searched for, and may lie lower.", "energies": "Differences of single points on those structures, with all electrons and scalar relativity (X2C), in x2c-TZVPPall with diffuse s, p and d functions (on H, x2c-TZVPall with a diffuse s). Each electronic state is the lowest found in ωB97X-D3(BJ), and the other methods start from it. Open shells are unrestricted, and so is a singlet where that was found to lower it. The main method is ωB97M-V, whose VV10 term is added after convergence, and B2GP-PLYP is a double hybrid. Each species has the spin that is lowest in ωB97M-V, unless all three other functionals put another lower. PBE0, and r²SCAN more so, tend to spread a hole or an extra electron too widely, which makes such ions too stable. An anion counts only if it holds its electron, in ωB97M-V and at its own structure, since the energy of one that doesn't depends on the basis.", "shared_terms": "Every method's value includes the same spin–orbit shift, from two-component X2C with Boettger's screening, in a split-valence basis, with 30% exact and 70% non-collinear Slater exchange, whose spin part is scaled where a transition metal's spin would otherwise change. In tests that scaling itself lowered a state by up to 0.14 eV (2% of an ionisation energy), and which states had it isn't recorded. The shift can also miss much of a degenerate level's lowering, which matters most in small radicals of heavy metals. Adiabatic values and thresholds are for 0 K, with the same unscaled zero-point energies. Vertical ones have none. An affinity is positive where the anion lies below the neutral.", "neutrals_whose_search_was_refined_in_PBE0-D3(BJ)_in_dft": ["Si(CH2SiMe3)(OMe)3", "Si(OMe)3", "CH2SiMe3", "OCH3"]}, "checks_against_measurements": ["On 58 measured vertical ionisation energies of main-group molecules (all closed-shell, and mostly halides, hydrides and organics), ωB97M-V is off by a mean of 0.14 eV (1.3%), which passes the limit of 3% that was set beforehand, as do its trends. It had no case like this one, so this counts as unchecked.", "On 34 measured adiabatic ionisation energies of main-group molecules (mostly small hydrides, halides and alkyls, and none of Ga, In, Sn or Zn), ωB97M-V is off by a mean of 0.16 eV (1.6%), which passes the limit of 3% that was set beforehand, as do its trends. It had no case like this one, so this counts as unchecked.", "On 16 measured thresholds of dissociative ionisation (of halomethanes, three hydrides and three carbonyls), ωB97M-V is off by a mean of 0.25 eV (2.1%), which passes the limit of 3% that was set beforehand, as do its trends. It had no case like this one, so this counts as unchecked.", "Vertical affinities and the other thresholds have no check of their own."], "check_of_the_search": "120 of these molecules, of up to 25 atoms, were drawn at random and calculated again from other starts, with twice the search. Of 63 main-group ones, 59 kept their ionisation energies and adiabatic affinity within 0.05 eV (about 0.5% of an ionisation energy), and in 1 a value changed by over 0.2 eV or only one search found the ion. Of 57 with a transition metal, 54 kept their ionisation energies and adiabatic affinity within 0.05 eV (about 0.5% of an ionisation energy), and in none a value changed by over 0.2 eV or only one search found the ion.", "check_in_a_second_code": "Psi4 1.11 repeated ωB97M-V's single points for 56 small molecules drawn at random, from its own first guess and with no search for the electronic state. Of 99 adiabatic ionisation energies and affinities, 88 agree within 0.02 eV (about 0.2% of an ionisation energy, or 1% of an affinity), and 9 differ by over 0.1 eV. In 8 of those Psi4's total energies are the higher, as they would be if it stopped in a higher state. The median difference is 0.3 meV. ", "ionisation": {"vertical_ionisation_energy": {"eV": {"ωB97M-V": 9.81, "PBE0-D3(BJ)": 9.3, "r²SCAN-D4": 8.87, "B2GP-PLYP-D3(BJ)": 9.74}, "agreement": "They agree on its sign, and span 0.94 eV (10% of ωB97M-V's).", "of_which_eV": {"spin–orbit": 0.0}}, "adiabatic_ionisation_energy": {"the_ion_is": "loosely held pieces", "eV": {"ωB97M-V": 8.26, "PBE0-D3(BJ)": 8.19, "r²SCAN-D4": 8.12, "B2GP-PLYP-D3(BJ)": 8.2}, "agreement": "They agree on its sign, and span 0.14 eV (2% of ωB97M-V's).", "of_which_eV": {"zero-point": -0.08, "spin–orbit": 0.0}}, "the_ion's_relaxation_from_the_neutral's_structure_in_ωB97M-V_eV": -1.46, "the_orbital_that_is_emptied_in_ωB97M-V": {"percent_on": {"C 2p": 54, "O 2p": 27, "Si 3p": 8, "H 1s": 6}, "rms_radius_Å": 2.4, "without_that_electron_it_is_a": "doublet"}, "notes": ["Si(CH2SiMe3)(OMe)3⁺ has 1 stretched or broken Si–C bond (2.87 Å) and 1 new Si–O contact at a bonding distance (1.84 Å). Without the long bond, its pieces are C6H17O3Si2 (Hirshfeld charge +0.88) and CH3 (Hirshfeld charge +0.12).", "A spectrum is unlikely to show the adiabatic value, since that form is so unlike the neutral, and a barrier may lie between them.", "In the search's def2-SVP, the lowest form with the neutral's bonds is a doublet 0.6 eV higher, which may not be a minimum."]}, "attachment": {"notes": ["At the neutral's structure, Si(CH2SiMe3)(OMe)3⁻ isn't bound in these calculations, so no vertical affinity is given.", "No form of Si(CH2SiMe3)(OMe)3⁻ was found that holds its electron and lies less than 1 eV above Si(CH2SiMe3)(OMe)3, in ωB97X-D3(BJ) and without zero-point energy."]}, "breaking": {"a_threshold_is": "The least energy that an electron has to bring, for two parts at rest in their lowest forms. An ion can appear later than that, since no barrier or rate of breaking is calculated, and attachment happens only at the molecule's resonances, which aren't calculated either. A negative threshold means that the step gives out energy. To break a bond into neutrals or an ion pair, an electron usually has to excite the molecule first, which can take several eV more than the energy given. Only the breaks that are listed were calculated, and another, such as one within a ligand or the loss of H2 or HX, may need less.", "breaks": [{"parts": [{"species": "Si(OMe)3", "name": "trimethoxosilicon", "spins": {"Si(OMe)3": "doublet", "Si(OMe)3⁺": "singlet", "Si(OMe)3⁻": "singlet"}, "in_ωB97M-V_eV": {"adiabatic ionisation energy": 5.95, "adiabatic electron affinity": 1.53}}, {"species": "CH2SiMe3", "name": "trimethylsilylmethyl radical", "spins": {"CH2SiMe3": "doublet", "CH2SiMe3⁺": "singlet", "CH2SiMe3⁻": "singlet"}, "in_ωB97M-V_eV": {"adiabatic ionisation energy, to CH2SiMe3⁺ (rearranged)": 6.34, "adiabatic electron affinity": 0.87}, "notes": ["CH2SiMe3⁺ has 1 new C–C contact at a bonding distance (1.57 Å).", "In the search's def2-SVP, the lowest form with the neutral's bonds is a triplet 3.3 eV higher, which may not be a minimum."]}], "thresholds": [{"bond dissociation energy at 0 K": "Si(CH2SiMe3)(OMe)3 → Si(OMe)3 + CH2SiMe3", "eV": {"ωB97M-V": 4.31, "PBE0-D3(BJ)": 4.06, "r²SCAN-D4": 3.87, "B2GP-PLYP-D3(BJ)": 4.16}, "agreement": "They agree on its sign, and span 0.44 eV (10% of ωB97M-V's).", "of_which_eV": {"zero-point": -0.18, "spin–orbit": 0.0}}, {"dissociative ionisation": "e⁻ + Si(CH2SiMe3)(OMe)3 → Si(OMe)3⁺ + CH2SiMe3 + 2 e⁻", "eV": {"ωB97M-V": 10.27, "PBE0-D3(BJ)": 10.23, "r²SCAN-D4": 10.08, "B2GP-PLYP-D3(BJ)": 10.14}, "agreement": "They agree on its sign, and span 0.19 eV (2% of ωB97M-V's).", "of_which_eV": {"zero-point": -0.12, "spin–orbit": 0.0}, "dissociation_energy_of_Si(CH2SiMe3)(OMe)3⁺_into_these_in_ωB97M-V_eV": 2.0}, {"dissociative ionisation": "e⁻ + Si(CH2SiMe3)(OMe)3 → Si(OMe)3 + CH2SiMe3⁺ (rearranged) + 2 e⁻", "eV": {"ωB97M-V": 10.66, "PBE0-D3(BJ)": 10.45, "r²SCAN-D4": 10.43, "B2GP-PLYP-D3(BJ)": 10.62}, "agreement": "They agree on its sign, and span 0.23 eV (2% of ωB97M-V's).", "of_which_eV": {"zero-point": -0.04, "spin–orbit": 0.0}, "dissociation_energy_of_Si(CH2SiMe3)(OMe)3⁺_into_these_in_ωB97M-V_eV": 2.4}, {"dissociative attachment": "e⁻ + Si(CH2SiMe3)(OMe)3 → Si(OMe)3⁻ + CH2SiMe3", "eV": {"ωB97M-V": 2.78, "PBE0-D3(BJ)": 2.76, "r²SCAN-D4": 2.64, "B2GP-PLYP-D3(BJ)": 2.87}, "agreement": "They agree on its sign, and span 0.23 eV (8% of ωB97M-V's).", "of_which_eV": {"zero-point": -0.25, "spin–orbit": 0.0}}, {"dissociative attachment": "e⁻ + Si(CH2SiMe3)(OMe)3 → Si(OMe)3 + CH2SiMe3⁻", "eV": {"ωB97M-V": 3.45, "PBE0-D3(BJ)": 3.34, "r²SCAN-D4": 3.18, "B2GP-PLYP-D3(BJ)": 3.38}, "agreement": "They agree on its sign, and span 0.27 eV (8% of ωB97M-V's).", "of_which_eV": {"zero-point": -0.23, "spin–orbit": 0.0}}, {"ion pair": "e⁻ + Si(CH2SiMe3)(OMe)3 → Si(OMe)3⁻ + CH2SiMe3⁺ (rearranged) + e⁻", "eV": {"ωB97M-V": 9.12, "PBE0-D3(BJ)": 9.15, "r²SCAN-D4": 9.21, "B2GP-PLYP-D3(BJ)": 9.32}, "agreement": "They agree on its sign, and span 0.20 eV (2% of ωB97M-V's).", "of_which_eV": {"zero-point": -0.11, "spin–orbit": 0.0}}]}, {"parts": [{"species": "Si(CH2SiMe3)(OMe)2", "name": "dimethoxo(trimethylsilylmethyl)silicon", "spins": {"Si(CH2SiMe3)(OMe)2": "doublet", "Si(CH2SiMe3)(OMe)2⁺": "singlet", "Si(CH2SiMe3)(OMe)2⁻": "singlet"}, "in_ωB97M-V_eV": {"adiabatic ionisation energy": 5.42, "adiabatic electron affinity": 1.39}}, {"species": "OCH3", "name": "methoxy radical", "spins": {"OCH3": "doublet", "OCH3⁺": "singlet", "OCH3⁻": "singlet"}, "in_ωB97M-V_eV": {"adiabatic ionisation energy, to OCH3⁺ (rearranged)": 7.17, "adiabatic electron affinity": 1.46}, "notes": ["OCH3⁺ has 1 stretched or broken C–H bond (1.89 Å) and 1 new O–H contact at a bonding distance (0.98 Å).", "In the search's def2-SVP, the lowest form with the neutral's bonds is a triplet 3.5 eV higher, which may not be a minimum."]}], "thresholds": [{"bond dissociation energy at 0 K": "Si(CH2SiMe3)(OMe)3 → Si(CH2SiMe3)(OMe)2 + OCH3", "eV": {"ωB97M-V": 5.26, "PBE0-D3(BJ)": 4.92, "r²SCAN-D4": 4.87, "B2GP-PLYP-D3(BJ)": 5.22}, "agreement": "They agree on its sign, and span 0.39 eV (7% of ωB97M-V's).", "of_which_eV": {"zero-point": -0.2, "spin–orbit": 0.0}}, {"dissociative ionisation": "e⁻ + Si(CH2SiMe3)(OMe)3 → Si(CH2SiMe3)(OMe)2⁺ + OCH3 + 2 e⁻", "eV": {"ωB97M-V": 10.69, "PBE0-D3(BJ)": 10.52, "r²SCAN-D4": 10.53, "B2GP-PLYP-D3(BJ)": 10.72}, "agreement": "They agree on its sign, and span 0.20 eV (2% of ωB97M-V's).", "of_which_eV": {"zero-point": -0.16, "spin–orbit": 0.0}, "dissociation_energy_of_Si(CH2SiMe3)(OMe)3⁺_into_these_in_ωB97M-V_eV": 2.42}, {"dissociative ionisation": "e⁻ + Si(CH2SiMe3)(OMe)3 → Si(CH2SiMe3)(OMe)2 + OCH3⁺ (rearranged) + 2 e⁻", "eV": {"ωB97M-V": 12.44, "PBE0-D3(BJ)": 12.28, "r²SCAN-D4": 12.31, "B2GP-PLYP-D3(BJ)": 12.39}, "agreement": "They agree on its sign, and span 0.16 eV (1% of ωB97M-V's).", "of_which_eV": {"zero-point": -0.09, "spin–orbit": 0.0}, "dissociation_energy_of_Si(CH2SiMe3)(OMe)3⁺_into_these_in_ωB97M-V_eV": 4.17}, {"dissociative attachment": "e⁻ + Si(CH2SiMe3)(OMe)3 → Si(CH2SiMe3)(OMe)2⁻ + OCH3", "eV": {"ωB97M-V": 3.87, "PBE0-D3(BJ)": 3.76, "r²SCAN-D4": 3.77, "B2GP-PLYP-D3(BJ)": 4.03}, "agreement": "They agree on its sign, and span 0.27 eV (7% of ωB97M-V's).", "of_which_eV": {"zero-point": -0.28, "spin–orbit": 0.0}}, {"dissociative attachment": "e⁻ + Si(CH2SiMe3)(OMe)3 → Si(CH2SiMe3)(OMe)2 + OCH3⁻", "eV": {"ωB97M-V": 3.8, "PBE0-D3(BJ)": 3.54, "r²SCAN-D4": 3.48, "B2GP-PLYP-D3(BJ)": 3.72}, "agreement": "They agree on its sign, and span 0.32 eV (8% of ωB97M-V's).", "of_which_eV": {"zero-point": -0.23, "spin–orbit": 0.0}}, {"ion pair": "e⁻ + Si(CH2SiMe3)(OMe)3 → Si(CH2SiMe3)(OMe)2⁺ + OCH3⁻ + e⁻", "eV": {"ωB97M-V": 9.22, "PBE0-D3(BJ)": 9.15, "r²SCAN-D4": 9.14, "B2GP-PLYP-D3(BJ)": 9.22}, "agreement": "They agree on its sign, and span 0.08 eV (1% of ωB97M-V's).", "of_which_eV": {"zero-point": -0.19, "spin–orbit": 0.0}}]}], "notes": ["In ωB97M-V the lowest dissociative ionisation here is e⁻ + Si(CH2SiMe3)(OMe)3 → Si(OMe)3⁺ + CH2SiMe3 + 2 e⁻, at 10.27 eV. It's the lowest in the other methods too.", "In ωB97M-V the lowest dissociative attachment here is e⁻ + Si(CH2SiMe3)(OMe)3 → Si(OMe)3⁻ + CH2SiMe3, at 2.78 eV. It's the lowest in the other methods too."]}, "structures": [{"species": "Si(CH2SiMe3)(OMe)3", "spin": "singlet", "in_ωB97X-D3(BJ)": {"parts": [{"part": "Si", "count": 1, "Hirshfeld_charge_e": 0.51}, {"part": "CH2SiMe3", "count": 1, "distances_Å": {"Si–C": 1.841}, "Hirshfeld_charge_e": -0.07}, {"part": "OMe", "count": 2, "distances_Å": {"Si–O": 1.636}, "Hirshfeld_charge_e": -0.14}, {"part": "OMe", "count": 1, "distances_Å": {"Si–O": 1.648}, "Hirshfeld_charge_e": -0.15}], "angles_degrees": {"C–Si–O": [107, 113, 114], "O–Si–O": [105, 108, 111]}, "zero_point_energy_eV": 7.325, "atoms_Å": "Si 0.000 0.000 0.000; C 1.813 3.348 0.812; Si 1.718 1.817 1.887; C 0.211 1.921 2.989; C 3.265 1.711 2.942; C 1.633 0.284 0.800; H 1.973 4.245 1.432; H 0.878 3.489 0.249; H 2.645 3.288 0.091; H -0.702 2.057 2.390; H 0.297 2.770 3.686; H 0.085 1.000 3.579; H 3.238 0.825 3.597; H 3.369 2.601 3.584; H 4.169 1.640 2.316; H 1.869 -0.596 1.421; H 2.416 0.358 0.027; C -2.381 -0.792 0.908; O -1.005 -0.562 1.163; H -2.833 -1.233 1.809; H -2.523 -1.489 0.064; H -2.902 0.151 0.673; C -0.282 1.887 -1.889; O -0.670 1.355 -0.634; H -0.484 1.172 -2.702; H -0.856 2.808 -2.068; H 0.793 2.141 -1.904; C 0.637 -2.351 -1.099; O 0.090 -1.056 -1.262; H 1.697 -2.306 -0.793; H 0.575 -2.883 -2.060; H 0.081 -2.930 -0.340"}}, {"species": "Si(CH2SiMe3)(OMe)3⁺", "spin": "doublet", "⟨S²⟩_in_ωB97M-V": 0.75, "starts_relaxed": {"by the learned potential": 40, "by DFT": 4}, "in_ωB97X-D3(BJ)": {"parts": [{"part": "Si", "count": 1, "Hirshfeld_charge_e": 0.57, "Hirshfeld_spin": 0.01}, {"part": "CH2SiMe3", "count": 1, "distances_Å": {"Si–C": 1.842}, "Hirshfeld_charge_e": 0.45, "Hirshfeld_spin": 0.99}, {"part": "OMe", "count": 2, "distances_Å": {"Si–O": 1.603}, "Hirshfeld_charge_e": -0.07, "Hirshfeld_spin": 0.0}, {"part": "OMe", "count": 1, "distances_Å": {"Si–O": 1.739}, "Hirshfeld_charge_e": 0.11, "Hirshfeld_spin": 0.0}], "angles_degrees": {"C–Si–O": [88, 114, 121], "O–Si–O": [102, 111, 115]}, "zero_point_energy_eV": 7.242, "atoms_Å": "Si 0.000 0.000 0.000; C 2.134 3.239 -0.147; Si 1.025 2.265 0.963; C 0.024 3.179 2.217; C 3.143 2.414 2.892; C 1.343 0.435 1.184; H 2.963 3.707 0.400; H 1.566 4.045 -0.639; H 2.558 2.592 -0.931; H -0.630 3.906 1.708; H 0.647 3.736 2.930; H -0.615 2.484 2.784; H 2.608 1.875 3.678; H 3.215 3.503 2.960; H 3.886 1.876 2.299; H 1.164 0.068 2.202; H 2.342 0.131 0.846; C -2.446 -1.233 0.081; O -1.257 -0.718 0.688; H -2.589 -2.271 0.416; H -2.381 -1.212 -1.018; H -3.306 -0.631 0.407; C -1.163 2.410 -1.106; O -0.278 1.704 -0.210; H -1.048 1.991 -2.114; H -2.196 2.297 -0.750; H -0.880 3.470 -1.105; C 0.508 -1.826 -1.962; O 0.330 -0.482 -1.498; H 1.558 -2.128 -1.836; H 0.250 -1.854 -3.030; H -0.141 -2.527 -1.415"}}], "run_times": ["ωB97X-D3(BJ) relaxations of a neutral species, with its vibrations, and its single points in four functionals and with spin–orbit coupling, and its ions at that structure, its Hartree–Fock orbitals and its dipole in small fields, in PySCF, 2 runs (27 to 32 atoms): 1,613 to 2,173 s each on 16 vCPUs (AMD EPYC).", "search over the ions' shapes, conformers and spins, with the learned potential OrbMol-v2, 5 runs (5 to 32 atoms): 34 to 279 s each on 4 vCPUs (AMD EPYC, Intel Xeon).", "ωB97X-D3(BJ) relaxations of a cation, with its vibrations, and its single points in four functionals and with spin–orbit coupling, in PySCF, 2 runs (27 to 32 atoms): 844 to 2,469 s each on 16 vCPUs (AMD EPYC, Intel Xeon).", "ωB97X-D3(BJ) relaxations of an anion, in PySCF (32 atoms): 1,185 s on 16 vCPUs (AMD EPYC).", "ωB97X-D3(BJ) relaxations of a neutral species, with its vibrations, and its single points in four functionals and with spin–orbit coupling, and its ions at that structure, its Hartree–Fock orbitals and its dipole in small fields, in PySCF (16 atoms): 677 s on 8 vCPUs (Intel Xeon).", "ωB97X-D3(BJ) relaxations of a cation, with its vibrations, and its single points in four functionals and with spin–orbit coupling, in PySCF (16 atoms): 380 s on 8 vCPUs (AMD EPYC).", "ωB97X-D3(BJ) relaxations of an anion, with its vibrations, and its single points in four functionals and with spin–orbit coupling, in PySCF (16 atoms): 639 s on 8 vCPUs (AMD EPYC).", "ωB97X-D3(BJ) relaxations of a neutral species, with its vibrations, and its single points in four functionals and with spin–orbit coupling, and its ions at that structure, its Hartree–Fock orbitals and its dipole in small fields, in PySCF, 2 runs (5 to 16 atoms): 64 to 554 s each on 4 vCPUs (AMD EPYC).", "ωB97X-D3(BJ) relaxations of a cation, with its vibrations, and its single points in four functionals and with spin–orbit coupling, in PySCF, 2 runs (5 to 16 atoms): 71 to 378 s each on 4 vCPUs (AMD EPYC).", "ωB97X-D3(BJ) relaxations of an anion, with its vibrations, and its single points in four functionals and with spin–orbit coupling, in PySCF, 2 runs (5 to 16 atoms): 70 to 624 s each on 4 vCPUs (AMD EPYC).", "search over shapes, conformers and spins, with the learned potential OrbMol-v2 (27 atoms): 116 s on 4 vCPUs (AMD EPYC).", "ωB97X-D3(BJ) relaxations of an anion, with its vibrations, and its single points in four functionals and with spin–orbit coupling, in PySCF (27 atoms): 1,602 s on 16 vCPUs (AMD EPYC)."]}